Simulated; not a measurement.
{"formula": "CaNiSi2O6", "space_group": "C2/c", "property": "surface energy and band edges", "of": {"face": "(0 0 1)", "termination": "half a plane of O, with O at 0.75 Å, O at 0.94 Å, Si at 1.18 Å, CaNi at 1.29 Å, Si at 1.40 Å, O at 1.64 Å, O at 1.83 Å and 2 O at 2.55 Å beneath it as cut"}, "method": {"name": "r²SCAN+U (U = 2.4 eV on Ni) on a slab", "program": "dft"}, "notes": ["The cut leaves half of one plane on each side, and a face that ends in a whole plane can have very different values.", "The cut breaks 9.2 Ca–O (2.33 to 2.72 Å), 4.6 Ni–O (2.06 Å) and 4.6 Si–O (1.68 Å) bonds per nm², for the two new faces together.", "With a U, the d or f electrons at a face may have several states, and no other was sought.", "The slab is bare and stoichiometric. A learned potential (PET-OMat) chose its cut and starting positions, from which r²SCAN+U relaxed it, with its middle held.", "The remaining notes are on the crystal's structure and ground state.", "In our tests on oxides of divalent Mn or Ni, the gap in r²SCAN with a U was mostly too narrow, by up to 1.8 eV.", "r²SCAN+U can choose the wrong magnetic order, or give one to a crystal that really has none."], "caution": "Some of these results are doubtful; see the notes after them.", "values": {"surface_energy_J_per_m2": null, "ionisation_energy_eV": null, "electron_affinity_eV": null}, "structure": {"cell": {"a": 9.762, "b": 8.891, "c": 5.24, "beta": 105.93}, "sites": [["Ca", "4e", 0, 0.2023, 0.25], ["Ni", "4e", 0, 0.5908, 0.25], ["Si", "8f", 0.2128, 0.0931, 0.7718], ["O", "8f", 0.1161, 0.413, 0.1431], ["O", "8f", 0.1395, 0.2511, 0.6799], ["O", "8f", 0.1485, 0.0186, 0.0064]], "relaxed_in": "r²SCAN+U (U = 2.4 eV on Ni)", "starting_structure": "a measured one from the Crystallography Open Database", "slab": {"atoms": 120, "thickness_A": 15.1, "surface_cell": {"a": 8.89, "b": 9.76, "gamma": 90.0}}}, "ground_state": {"method": "r²SCAN+U", "program": "dft", "energy_above_hull_meV_per_atom": 0, "magnetic_order": "antiferromagnetic"}, "notes_on_the_results": {"notes": ["More than 3.5 Å below the face, neighbouring atoms move 0.5 Å against each other as the slab relaxes, so it may no longer be a piece of this crystal. So its figures are unreliable, and none is given as a value."], "on_the_method": {"known_error": "None applies, since it gives no value."}}, "run_times": {"this_property": ["The learned potential PET-OMat, first guess at the structure, which DFT may not use (40 atoms): 10 s on 4 vCPUs (Intel Xeon).", "The learned potential PET-OMat, screening and relaxations of candidate slabs, 5 runs: from 8 s (at most 96 atoms) to 20 min (at most 200 atoms, 11 faces) on 16 vCPUs (Intel Xeon), summing to 29 min.", "r²SCAN+U relaxation in a fixed cell, 8 runs (spin-polarised, cell with vacuum): from 76 s (80 atoms, 8 k-points, 6 steps) to 3.2 min (120 atoms, 8 k-points, 5 steps) on 16 vCPUs (AMD EPYC), summing to 18 min.", "r²SCAN+U single point, 14 runs (spin-polarised): from 12 s (40 atoms, 32 k-points) to 2.1 min (120 atoms, 8 k-points, cell with vacuum) on 16 vCPUs (AMD EPYC), summing to 14 min.", "r²SCAN+U single point with band energies, 5 runs (spin-polarised): from 11 s (40 atoms, 16 k-points, bands at 1 k-point) to 6.3 min (120 atoms, 12 k-points, bands at 22 k-points, cell with vacuum) on 16 vCPUs (AMD EPYC), summing to 17 min.", "HSE06 single point with band energies (40 atoms, 16 k-points, bands at 3 k-points, spin-polarised): 51 s on 16 vCPUs (AMD EPYC).", "HSE06 single point, 2 runs (80 atoms, 3 k-points, spin-polarised, cell with vacuum): 74 to 81 min each on 16 vCPUs (AMD EPYC).", "HSE06 single point, unfinished (80 atoms, 6 k-points, spin-polarised, cell with vacuum): 7.5 h on 16 vCPUs (AMD EPYC).", "Together these used 182 vCPU-hours.", "These runs were for 5 cuts of its faces together."]}}